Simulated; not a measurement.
{"formula": "FeRh2Zn", "space_group": "Fm-3m", "property": "plasma frequency and Fermi velocity", "method": {"name": "r²SCAN", "program": "The DFT code and BoltzTraP2 26.3.1", "known_error": "In our tests on 28 metals, its plasma frequencies missed the measured ones by 13% in the median and were mostly too high, most of all in the magnets Fe and FeSn, at 1.7 and 2.6 times the measured."}, "notes": ["BoltzTraP2 interpolated the bands from 328 irreducible k-points. The sums over the Fermi surface are at 300 K, without spin–orbit coupling. The plasma frequency is Drude's, unscreened. All electrons are taken to have one mean free path λ, which isn't calculated. Correlations that make electrons heavier are left out.", "These are the figures of the magnetic order that is given, and can change much with that order.", "The remaining notes are on the crystal's structure and ground state.", "r²SCAN can give a metal moments that are too large, or that the real one lacks, and can choose the wrong order."], "structure": {"cell": {"a": 5.963}, "sites": [["Fe", "4a", 0, 0, 0], ["Rh", "8c", 0.25, 0.25, 0.25], ["Zn", "4b", 0.5, 0.5, 0.5]], "relaxed_in": "r²SCAN", "starting_structure": "a calculated one from the Open Quantum Materials Database"}, "values": {"plasma_frequency_eV": 5.1, "rms_fermi_velocity_1e5_m_per_s": 5.9, "resistivity_times_mean_free_path_1e-16_ohm_m2": 13.5, "spin_polarisation_of_current_percent": 60}, "ground_state": {"method": "r²SCAN", "program": "dft", "energy_above_hull_meV_per_atom": 0, "magnetic_order": "ferromagnetic"}, "notes_on_the_results": {"notes": ["The mean plasma frequency is 4.56 eV for the majority spin and 2.27 eV for the minority spin, which add in squares. In these sums the two spins have 0.23 and 0.15 states per eV and atom, with root-mean-square velocities of 6.74 and 4.24 × 10⁵ m/s. With one relaxation time, the current's spin polarisation is 60%, in favour of the majority spin."]}, "run_times": {"this_property": ["r²SCAN single point with band energies, 5 runs (4 atoms, 16×16×16 k-mesh, spin-polarised): from 17 s (bands at 145 k-points) to 26 s (bands at 320 k-points) on 4 vCPUs (AMD EPYC), summing to 1.8 min.", "BoltzTraP2, band interpolation and Boltzmann transport, 3 runs (4 atoms): from 16 s (9 bands, 56 irreducible k-points) to 17 s (10 bands, 328 irreducible k-points) on 4 vCPUs (AMD EPYC), summing to 50 s.", "Together these used 11 vCPU-minutes."]}}